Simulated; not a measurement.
{"formula": "NaBi", "space_group": "P4/mmm", "property": "phonon-limited electrical resistivity", "method": {"name": "Harmonic phonons and their coupling to the electrons by linear response in PBEsol, with spin–orbit coupling, and then the Boltzmann equation, whose result our own script scales to the converged plasma energy", "program": "dft", "known_error": "In our tests on 16 heavy metals it gave 0.6 to 1.3 times the measured resistivities, and typically 0.85 times."}, "notes": ["The mesh of phonons stands for a supercell 14 Å wide. The electrons' smearing of 0.4 eV, with which the phonons were calculated, can hide a weak charge-density wave. For the sums over the Fermi surface, the phonons and their coupling were interpolated onto a much denser mesh.", "The resistivity that is given without an axis is the inverse of the conductivity's mean over directions, the mean free path is a mean too, and the plasma energy a root mean square.", "The mean free path isn't scaled to the converged plasma energy, and its convergence with the mesh for the Fermi surface wasn't checked. With an eighth of the points on the mesh for the Fermi surface, the resistivity comes out within 1%, and the wire's differs by under 1%. The full mesh's density of states is within 3% of the converged one. The phonons' own mesh wasn't refined.", "In our tests on 19 superconductors, which were without spin–orbit coupling, λ in PBEsol missed the value inferred from experiment by a factor of 1.4 on average.", "It's in PBEsol since we don't run r²SCAN's linear response with spin–orbit coupling."], "caution": "Some of these results are doubtful; see the notes after them.", "values": {"resistivity_300K_microohm_cm": 22, "resistivity_by_axis_300K_microohm_cm": {"a": 16, "c": 63}, "resistivity_rise_300K_percent_per_K": 0.34, "resistivity_77K_microohm_cm": 5.1, "resistivity_of_8nm_wire_along_best_of_three_axes_300K_microohm_cm": 22, "current_weighted_mean_free_path_300K_nm": 8.6, "drude_lifetime_300K_fs": 7.2, "electronic_thermal_conductivity_by_wiedemann_franz_300K_W_per_m_K": 33, "plasma_energy_eV": 5.6, "plasma_energy_by_axis_eV": {"a": 6.6, "c": 2.5}, "root_mean_square_fermi_speed_1e6_m_per_s": 1.02, "states_of_both_spins_at_fermi_level_per_eV_per_atom": 0.31, "electron_phonon_coupling_lambda": 0.47, "transport_electron_phonon_coupling": 0.63, "phonon_energy_below_which_half_of_the_transport_coupling_lies_meV": 6.6, "phonon_energy_below_which_half_of_the_resistivity_at_77K_lies_meV": 6.5}, "measured": ["Measured: electron–phonon coupling constant 0.62 (tetragonal, by McMillan's formula, heat capacity with McMillan formula)."], "structure": {"cell": {"a": 3.388, "c": 4.833}, "sites": [["Na", "1a", 0, 0, 0], ["Bi", "1d", 0.5, 0.5, 0.5]], "relaxed_in": "r²SCAN+rVV10", "starting_structure": "a calculated one from the Materials Project"}, "ground_state": {"method": "r²SCAN+rVV10", "program": "dft", "energy_above_hull_meV_per_atom": 0, "magnetic_order": "none"}, "notes_on_the_results": {"notes": ["A separate calculation in r²SCAN, without spin–orbit coupling, found an imaginary harmonic phonon, of 3.5i meV. So the crystal may distort, or its softest phonons may depend much on the method or the meshes, and these values may be well off.", "In μΩ cm, the resistivity is 1207 times the transport coupling, λ_tr, over the square of the plasma energy in eV, times 0.99 for how fully 300 K excites the phonons, and times 0.89 for the rest: the current favours the states that scatter least, and the bands change within kT of the Fermi level. The rise with temperature and the value at 77 K are by Ziman's formula, which at 77 K lay 10 to 80% above the full Boltzmann equation in our tests.", "The wire is a square one along a, the best of three directions at right angles, whose walls scatter every electron diffusely. Wires in other directions may differ: in our two tests on cubic metals, they gave up to 7% more in NiAl, and about twice as much in ReO₃.", "The remaining notes are on the crystal's structure and ground state.", "Learned potentials relaxed some other structures of this formula and put them higher, and DFT didn't calculate them, so one may still be lower."]}, "run_times": {"this_property": ["PBEsol single point (2 atoms, 150 k-points): 5 s on 4 vCPUs (Intel Xeon).", "PBEsol relaxation, 2 runs (2 atoms, 4 steps): 11 s (1,694 k-points) and 19 s (3,872 k-points) on 4 vCPUs (Intel Xeon).", "PBEsol+SOC DFPT electron–phonon coupling with its ground state, Boltzmann resistivity and Eliashberg equations (2 atoms, 864 k-points, 32-point q-mesh, 23,328-point fine k- and q-mesh): 4.1 min on 60 vCPUs (Intel Xeon).", "Together these used 4.1 vCPU-hours."]}}